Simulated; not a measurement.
{"step": "SiI3CH3* → SiI2CH3* + I*", "face": "TaSi₂(10-12)", "about": "Part of a network of reactions for the thermal atomic layer deposition of TaSi2 on itself. The slab was cut from the crystal at rev-vdW-DF2's lattice (a = 4.800, c = 6.586 Å), and is 7.6 Å thick, with its lowest 52% of atoms held and Si outermost. In rev-vdW-DF2 it had the lowest surface energy of 24 endings of 6 low-index faces that aren't polar, each in its smallest cell, at chemical potentials midway between those of the film's equilibria with its two neighbouring solids. In rev-vdW-DF2's tests of this slab with Cl, CO and an adatom, a finer k-mesh than the energies' moved an energy of adsorption by up to 0.009 eV (0.6%), a wider cell (where the site was the same) by 0.01 eV (0.7%), and more held layers by 0.06 eV (3.8%), where the percentages are of those energies' mean size.", "method": "Plane-wave PAW DFT in our DFT code. rev-vdW-DF2 made the structures and vibrations, from starts that learned potentials proposed, and r²SCAN+rVV10, optB88-vdW and RPBE are single points on those structures. optB88-vdW is close kin to rev-vdW-DF2, so their agreement shows little, and RPBE has no dispersion, so it binds large fragments too weakly. A star marks what is adsorbed. Each fragment is alone in its cell on a clean face, where a film that grows is crowded and rough. Energies are electronic, with no zero-point energy unless they say so. The slab is Ta27Si60, with its lowest 45 atoms held, in a cell of 1.53 nm² by 27.5 Å, with a dipole correction. Its k-mesh is 2×2 shifted for structures and 3×3 shifted for energies, which are extrapolated from a Gaussian smearing of 0.2 eV. Each energy had a search for lower electronic states. rev-vdW-DF2's also tested for a magnet, and the other methods have spin only where it found one. Wavenumbers are with the slab held still, so by the reduced mass the stretch of a bond to one of its atoms is too low, by up to about half where that atom is much the lighter. Reactants and products are each at their lowest found, and apart, from runs that aren't among those timed here. For a metal complex that any cycle doses, a whole silane, H2, O2, O3 and N2O, that is only among the forms in which it lands from the gas. Free molecules and solids were relaxed in rev-vdW-DF2 too, in cells and meshes of their own, and each method has one cutoff for them and the slab. Atoms count as bonded within 1.22 times the sum of their covalent radii plus 0.1 Å, and hollows of different stacking aren't told apart.", "search": "The learned potential PET-MAD began 18 scans and 40 guesses with the bonds half made, and refined the lowest, which it also tried at 24 other places. Another learned potential climbed from 32 copies of the lowest tops. DFT tried 2 of the lowest paths, and a lower one may exist. Moves between sites and conformers are taken to be faster than the step. One calculator jumped between all these structures, which is the likely cause of any warning on its trajectory's energy.", "known_errors": ["Against 15 barriers of small molecules on Ru, Rh, Ir and NiAl, derived from measurements (three are those of functionals that match molecular beams, one of them RPBE), the mean absolute error was 0.41 eV (46% of the mean size) in rev-vdW-DF2, 0.50 (55%) in r²SCAN+rVV10, 0.35 (39%) in optB88-vdW and 0.16 (18%) in RPBE. On average rev-vdW-DF2 put the 7 from the gas 0.56 eV (77%) too low, the 5 splittings on the surface 0.29 eV (31%) too low and the 3 recombinations 0.28 eV (22%) too high. In rev-vdW-DF2, 29 differences between them of over 0.2 eV (0.87 on average) were 58% off, and 86% had the right sign. So rev-vdW-DF2 missed our pass mark (0.2 eV and 25%, with differences under 50% off and 85% right in sign). RPBE met it. Trends between faces are barely tested. No measured case had a halogen, a precursor or a large ligand, or was on Mo or a silicide.", "A random 162 steps were searched again on PET-MAD alone, about three times as hard and from another seed. In rev-vdW-DF2 its top was over 0.1 eV lower (about 14% of a typical barrier) in 24, and that much higher in 11. Only 10 of the lower ones were converged saddles that lead to the products, and those were at most 0.5 eV lower.", "As a test of the program alone, VASP made r²SCAN+rVV10 single points on the same structures for 1099 steps of smaller fragments without spin. Its barriers differed from our DFT code's by a mean 0.004 eV (0.6% of their mean size), and by at most 0.03."], "outcome": "The top is a saddle that was converged on DFT's forces, with a negative curvature along its mode. DFT relaxations from its two sides gave the structures before and after it. Those could stop at 0.05 eV/Å, so either may be a shelf and no true minimum.", "top_above_the_reactants_eV": {"rev-vdW-DF2": 0.29, "r²SCAN+rVV10": 0.37, "optB88-vdW": 0.31, "RPBE": 0.3, "range": "0.08 eV, 25% of their mean size (0.08 eV without RPBE)"}, "top_above_the_free_molecule_eV": {"rev-vdW-DF2": -0.38, "r²SCAN+rVV10": -0.31, "optB88-vdW": -0.42, "RPBE": 0.76, "range": "1.18 eV, 252% of their mean size (0.11 eV without RPBE)", "signs": "differ, but only by RPBE's"}, "reaction_energy_eV": {"rev-vdW-DF2": -1.51, "r²SCAN+rVV10": -1.49, "optB88-vdW": -1.41, "RPBE": -0.99, "range": "0.52 eV, 39% of their mean size (0.10 eV without RPBE)", "signs": "agree"}, "rates": {"about": "By transition-state theory, at kT/h over the highest in free energy of the top and the two sides, with no tunnelling, diffusion or count of equivalent paths. Where two fragments meet, a constant is per site, and is to be multiplied by both coverages. The adsorbate's atoms vibrate harmonically on a rigid slab, with imaginary modes and those under 50 cm⁻¹ raised to that, which understates the entropy of what is loosely bound.", "°C": [200, 300, 400], "forward": {"rev-vdW-DF2_zero_point_change_to_the_top_eV": -0.02, "rev-vdW-DF2_prefactor_over_the_top_at_300_°C_per_s": "2.8e+12", "log10_rate_constant_per_s": {"rev-vdW-DF2": [9.5, 10.1, 10.4], "r²SCAN+rVV10": [8.8, 9.4, 9.9], "optB88-vdW": [9.3, 9.9, 10.3], "RPBE": [9.5, 10.0, 10.4], "range": [0.7, 0.7, 0.5], "range_without_RPBE": [0.7, 0.7, 0.5]}}, "backward": {"rev-vdW-DF2_zero_point_change_to_the_top_eV": -0.01, "rev-vdW-DF2_prefactor_over_the_top_at_300_°C_per_s": "4.1e+12", "log10_rate_constant_per_s": {"rev-vdW-DF2": [-6.5, -3.2, -0.8], "r²SCAN+rVV10": [-7.1, -3.6, -1.2], "optB88-vdW": [-5.7, -2.5, -0.2], "RPBE": [-1.0, 1.4, 3.1], "range": [6.1, 5.0, 4.3], "range_without_RPBE": [1.4, 1.1, 1.0]}}, "from_the_gas": {"about": "Of an ideal gas that is trapped at every collision, and then either leaves or takes this step, on 15 sites a nm².", "collisions_per_site_and_s_at_10_Pa": [3900.0, 3600.0, 3300.0], "log10_chance_per_collision": {"rev-vdW-DF2": [-1.4, -1.9, -2.2], "r²SCAN+rVV10": [-2.1, -2.5, -2.7], "optB88-vdW": [-0.9, -1.5, -1.9], "RPBE": [-13.5, -11.9, -10.7], "range": [12.6, 10.4, 8.8], "range_without_RPBE": [1.2, 1.0, 0.8]}}}, "in_rev-vdW-DF2": {"apart": {"SiI3CH3*": "I to 1 Ta", "SiI2CH3*": "Si to 1 Ta; I to 1 Ta", "I*": "I to 1 Si and 2 Ta"}, "along_the_path": {"before": {"eV_against_the_top_on_the_structures_mesh": -0.27, "parting_Si5–I6_Å": 2.56, "bonded": "I to 1 Ta"}, "top": {"eV_against_the_top_on_the_structures_mesh": 0.0, "parting_Si5–I6_Å": 2.81, "bonded": "I to 1 Si and 1 Ta"}, "after": {"eV_against_the_top_on_the_structures_mesh": -1.27, "parting_Si5–I6_Å": 4.19, "bonded": "Si to 1 Si; I to 1 Si and 1 Ta"}}, "at_the_top": {"bonds_to_the_slab_Å": {"I6–Ta(s)": [2.86], "I6–Si(s)": [2.95]}, "own_bonds_Å": {"C1–H2": 1.1, "C1–H3": 1.1, "C1–H4": 1.1, "C1–Si5": 1.89, "Si5–I6": 2.81, "Si5–I7": 2.51, "Si5–I8": 2.5}, "bader_charge_e": -0.22, "bader_charges_e": {"C1": -0.7, "H2": 0.04, "H3": 0.03, "H4": 0.04, "Si5": 1.54, "I6": -0.26, "I7": -0.46, "I8": -0.45}, "work_function_eV": {"clean": 4.94, "with_it": 4.98}, "d_band_centre_of_the_bonded_atoms_when_clean_eV": 0.62, "largest_move_of_a_slab_atom_Å": 0.14, "wavenumbers_cm-1": "64i 11 20 24 38 55 57 79 94 122 143 167 221 262 331 656 752 775 1204 1373 1385 2931 3021 3033", "structure_Å": "C1 0.00 0.00 3.26; H2 0.41 0.22 4.26; H3 0.74 0.23 2.48; H4 -0.90 0.61 3.09; Si5 -0.47 -1.83 3.17; I6 -2.39 -3.48 1.96; I7 -1.47 -2.22 5.44; I8 1.58 -3.25 3.03; Ta(s) -1.51 -3.79 -0.74; Si(s) -3.86 -5.05 -0.07"}}, "notes": ["SiI3CH3* is taken as it lands from the gas, with no full bond from its Si to the slab. A form with one may be much lower, and may be the one in which it lands on another face.", "In RPBE the reactant lies above the free molecule at this structure, so that method's rates here mean little."], "notes_on_the_results": {"doubts": ["I* moves an atom of the slab by 1.39 Å, so it doesn't simply lie on the face as that was cut."]}, "run_times": ["a search for a fragment's poses with the learned potential PET-MAD (95 atoms): 514 s on 16 vCPUs (AMD EPYC).", "a search for a step's saddles with the learned potential PET-MAD (95 atoms): 1,079 s on 16 vCPUs (AMD EPYC).", "rev-vdW-DF2 search for a saddle and its ends in our DFT code, with the learned potential PET-MAD choosing the steps, 2 runs (95 atoms): 1,128 to 3,557 s each on 16 vCPUs (Intel Xeon).", "rev-vdW-DF2 relaxation of a slab in our DFT code (87 atoms): 36 s on 16 vCPUs (AMD EPYC).", "rev-vdW-DF2 single point on a slab in our DFT code, with a search for lower electronic states, 3 runs (87 to 95 atoms): 43 to 578 s each on 16 vCPUs (AMD EPYC).", "r²SCAN+rVV10 single point on a slab in our DFT code, with a search for lower electronic states, 2 runs (87 to 95 atoms): 309 to 411 s each on 16 vCPUs (AMD EPYC, Intel Xeon).", "optB88-vdW single point on a slab in our DFT code, with a search for lower electronic states, 2 runs (87 to 95 atoms): 85 to 106 s each on 16 vCPUs (AMD EPYC).", "RPBE single point on a slab in our DFT code, with a search for lower electronic states, 2 runs (87 to 95 atoms): 67 to 68 s each on 16 vCPUs (AMD EPYC).", "searches for saddles and their ends with a learned potential, and not DFT (95 atoms): 38 s on one shared H100.", "rev-vdW-DF2 force constants of an adsorbate by finite differences in our DFT code, 2 runs (95 atoms): 584 to 870 s each on 16 vCPUs (AMD EPYC, Intel Xeon)."]}